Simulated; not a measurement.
{"formula": "Sr2CaAlO4F", "space_group": "Fmmm", "property": "band gap", "method": {"name": "HSE06, without phonons or spin–orbit coupling, but for the values that name the coupling", "program": "dft"}, "notes": ["Coordinates of k are in the reciprocal axes of the conventional cell."], "structure": {"cell": {"a": 9.25, "b": 9.504, "c": 10.973}, "sites": [["Sr", "8f", 0.25, 0.25, 0.25], ["Sr", "8h", 0, 0.1674, 0], ["Ca", "8g", 0.3316, 0, 0], ["Al", "8i", 0, 0, 0.2496], ["O", "16m", 0, 0.1404, 0.3543], ["O", "16n", 0.1475, 0, 0.1455], ["F", "8e", 0.25, 0.25, 0]], "relaxed_in": "r²SCAN", "starting_structure": "a calculated one from the Materials Project"}, "values": {"band_gap_eV": 6.1, "gap_type": "indirect", "valence_top_at": "zone-boundary point k = (0, 1, 0)", "conduction_bottom_at": "Γ", "least_direct_gap_eV": 6.49, "least_direct_gap_at": "Γ", "band_gap_with_spin_orbit_eV": 6.1}, "ground_state": {"method": "r²SCAN", "program": "dft", "energy_above_hull_meV_per_atom": 15, "band_gap_eV": 5.25, "magnetic_order": "none"}, "notes_on_the_results": {"notes": ["Spin–orbit coupling doesn't change the gap in r²SCAN on this structure, and so is taken not to change HSE06's."], "on_the_method": {"known_error": "In our tests on 19 crystals other than halides to which it gave over 6 eV, HSE06 missed the measured gap, mostly an edge of absorption, by 0.65 eV on average, and was usually too narrow."}}, "run_times": {"this_property": ["HSE06 single point with band energies (18 atoms, 3×3×3 k-mesh, bands at 6 k-points): 18 s on 16 vCPUs (AMD EPYC).", "r²SCAN+SOC single point with band energies (18 atoms, 4×4×4 k-mesh, with a search for the band edges over many further k-points): 16 s on 16 vCPUs (AMD EPYC).", "Together these used 9.1 vCPU-minutes.", "Of these, the runs added for a study of the band edges with spin–orbit coupling (methods run: r²SCAN+SOC) used 4.3 vCPU-minutes.", "A calculation may also rest on runs that weren't added for it."]}}